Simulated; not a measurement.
{"formula": "Ba3ZnTe2O9", "space_group": "P-3m1", "property": "lattice thermal conductivity", "of": {"temperature_K": 300}, "method": {"name": "harmonic phonons by finite displacements in r²SCAN", "program": "Our DFT code for the forces and phonopy 4.13 for the interpolation, with our own scripts for the force constants and sums", "known_error": "In our tests of r²SCAN, 11 of 136 crystals with a measured structure had an imaginary mode, and in 7 crystals whose lowest mode was at 20i to 73i cm⁻¹, VASP's lay within 9 cm⁻¹ of it."}, "notes": ["The electrons are smeared by 0.15 eV, which weakens any anomaly that comes from the Fermi surface.", "In a metal an imaginary mode can depend on the functional: in our test on a compound without moments, one of about 70i cm⁻¹ in r²SCAN was a real 75 in PBEsol.", "The k-points can move a metal's low modes far: in our tests a denser mesh raised one by half in one metal, and made a large imaginary one real in another.", "The values leave out spin–orbit coupling."], "caution": "Some of these results are doubtful; see the notes after them.", "values": {"conductivity_W_per_m_K": null}, "structure": {"cell": {"a": 5.879, "c": 7.202}, "sites": [["Ba", "1a", 0, 0, 0], ["Ba", "2d", "1/3", "2/3", 0.3355], ["Zn", "1b", 0, 0, 0.5], ["Te", "2d", "1/3", "2/3", 0.8209], ["O", "3e", 0.5, 0, 0], ["O", "6i", 0.1727, 0.8273, 0.6693]], "relaxed_in": "r²SCAN", "starting_structure": "a calculated one from the Alexandria database"}, "ground_state": {"method": "r²SCAN", "program": "our DFT code", "energy_above_hull_meV_per_atom": 88, "magnetic_order": "none"}, "notes_on_the_results": {"notes": ["No conductivity was calculated, since the Boltzmann equation needs every phonon to be real.", "The imaginary modes weren't calculated again with more k-points, although too few can make one where the bands are steep.", "There are imaginary modes at 4 of the 4 wavevectors that were calculated. The lowest calculated mode is 692i cm⁻¹ at Γ. It has 96% of its kinetic energy on O. O moves furthest. So the crystal, as calculated, would distort at 0 K.", "The remaining notes are on the crystal's structure and ground state.", "The ground state's bands, in r²SCAN, touch or overlap only slightly, and that functional can close a real gap."]}, "run_times": {"this_property": ["Our DFT code, r²SCAN single point (15 atoms, 288 k-points): 22 s on 4 vCPUs (AMD EPYC).", "Our DFT code, r²SCAN single point, 52 runs: from 14 s (15 atoms, 288 k-points) to 61 s (30 atoms, 144 k-points) on 16 vCPUs, summing to 32 min.", "phonopy, phonon spectrum and thermal properties from given force constants (15 atoms): 2 s on 4 vCPUs (Intel Xeon).", "phonopy, phonon density of states from given force constants (15 atoms): 1 s on 4 vCPUs (Intel Xeon).", "Together these used 8.4 vCPU-hours."]}}